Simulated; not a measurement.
{"formula": "K4CrCl6", "space_group": "P4/mnc", "property": "magnetic ground state among collinear orders", "method": {"name": "r²SCAN+U+rVV10 (U = 1 eV on Cr)", "program": "dft", "known_error": "On oxides and halides with a U in our tests, it told rightly whether a magnet has a net moment or is an antiferromagnet in 158 of 184, missed measured ordered moments by 0.3 μB on average, and gave an order to 10 of 11 that really have none. Its competing phases and elements may have used any of our builds. Put on one zero, their energies agreed within 0.13 meV per atom in nine of ten, but about one magnetic run in fifty ended in another state."}, "notes": ["The moments are spins alone, and a site's is that within a sphere whose radius is about 0.4 of its atom's shortest bond.", "In our tests on five chlorides and bromides, the gap in r²SCAN with a U was up to 1.5 eV too narrow."], "caution": "Some of these results are doubtful; see the notes after them.", "structure": {"cell": {"a": 8.281, "c": 8.511}, "sites": [["K", "8g", 0.1578, 0.6578, 0.25], ["Cr", "2a", 0, 0, 0], ["Cl", "4e", 0, 0, 0.2787], ["Cl", "8h", 0.1111, 0.3024, 0]], "relaxed_in": "r²SCAN+U+rVV10 (U = 1 eV on Cr)", "starting_structure": "a calculated one from the Alexandria database"}, "values": {"magnetic_order": "antiferromagnetic", "kind_of_order_is_decided_in_this_method": false, "net_moment_μB_per_formula_unit": 0.0, "site_moments_μB": {"Cr": [3.44, -3.44]}, "list_of_orders": [{"order": "the ground state's order (spins opposed in all of the Cr–Cr pairs at 7.24 Å)", "energy_meV_per_magnetic_atom": -0.1}, {"order": "spins opposed in half of the Cr–Cr pairs at 7.24 Å", "energy_meV_per_magnetic_atom": -0.1}, {"order": "parallel spins", "energy_meV_per_magnetic_atom": 0}]}, "ground_state": {"method": "r²SCAN+U+rVV10", "program": "dft", "energy_above_hull_meV_per_atom": 18}, "notes_on_the_results": {"notes": ["By their coarse meshes of k-points, the list's energies can be several meV off.", "The magnetic order is undecided, since the lowest states are too close to rank with confidence. One of them has a net moment of 4.0 μB per formula unit, and the values are for another. Spins are opposed in all of the Cr–Cr pairs at 7.24 Å and in none at 8.28 Å. The spins form alternating (001) layers, 4.3 Å apart. With its spins parallel, the net moment is 4.00 μB per formula unit, which counts the spin outside the spheres too. The spins lie 7.2 Å or more apart and hardly couple, so they would be paramagnetic at all but the lowest temperatures.", "This is the lowest state found from three collinear starts. The list's distances and energies, per Cr, are from rougher runs with fewer k-points, on the structure relaxed from parallel spins. With the full k-points, and relaxed only where that promised a gain, this state lies 0.1 meV per Cr below parallel spins. Relaxing this order promised next to no gain, so its structure is the one to which the parallel start relaxed. The gap depends on the order: in r²SCAN+U+rVV10 and on the same k-points, another state, with a net moment of 4.0 μB per formula unit, has a gap that is 0.08 eV narrower.", "The electrons with a U may settle in several states, and this is the lowest that a search found in this cell."]}}